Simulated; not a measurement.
{"material": "amorphous Si₀.₇Ba₀.₃O₁.₇ on GaN", "family": "amorphous insulators on GaN and silicon carbide", "design": {"channel": "GaN", "host": "Si", "guest": "Ba", "share": 0.3, "nitrogen": 0}, "what": "one cell of amorphous Si₀.₇Ba₀.₃O₁.₇", "formula": "Ba12O68Si28", "method": "Quenched from the melt with the learned potential PET-MAD, which also gave the vibrations, and relaxed with its cell in r²SCAN (our DFT code). The gap with vibrations is from one snapshot, so its difference from the gap at rest is noisy. A gap is at Γ. It passes over one filled level for every 20 anions, and up to as many empty ones that are spread over fewer than ten atoms. The optical permittivity is from r²SCAN in VASP.", "check_against_measurements": {"summary": "Barriers for holes were compared with 18 photoemission values from three groups, mostly of simple oxides on GaN. A change of insulator within one group's values was 0.63 eV off, against 1.03 eV for predicting no change, but among the metal oxides alone it was hardly better than predicting no change. Barriers for electrons failed the same check (1.6 eV off, no better than no change), and oxynitrides, the interface's own dipole and the other properties are unchecked.", "properties": {"barrier for holes": {"bar": "missed, with an error in a change of 0.63 eV, where 0.5 was allowed and predicting no change gives 1.03", "least_change_taken_as_resolved": "0.65 eV"}}, "failed": {"barrier for electrons": "an error in a change of 1.63 eV, against a bar of 0.50 and 1.60 for predicting no change"}}, "known_limit": "Against 12 measured cases on GaN and SiC, ten of this method's conduction edges were within about 0.8 eV, as often high as low. MgO's was about 3 eV too low, and that of an oxide of Al and Ti 1.5 eV too high. So a change in the barrier for electrons between insulators was no better than predicting none.", "caveats": ["By our own rule, a cell is partly crystallised if its cations' strongest Bragg peak is over half a perfect crystal's. Glassy ones have 0.15 to 0.4 of it, and some lie between.", "The hybrid's gaps of these glasses can miss those of real films by about 2 eV either way. Silica's is 9.9 eV against a measured 8.9 (Afanas'ev and Stesmans, 2000), and MgO's barriers on GaN are 2.3 eV for holes and 0.1 for electrons, against a measured 1.2 and 2.8 (Supardan and colleagues, 2019)."], "quench_ps": 13.8, "partly_crystallised": false, "density_g_cm3": 3.453, "optical_permittivity_zz": 2.515, "gap_ev": {"r2scan": 4.691, "hse06": 5.708, "dielectric_dependent_pbe0": 7.853, "dielectric_dependent_pbe0_with_vibrations": 7.663}, "cations": {"Ba": {"anions_around": 6.0, "median_bond_angstrom": 2.754}, "Si": {"anions_around": 4.071, "median_bond_angstrom": 1.635}}, "largest_force_left_ev_angstrom": 0.038, "structure_from_learned_potential": {"lattice_angstrom": [[12.024, 0.0, 0.0], [0.0, 12.024, 0.0], [0.0, 0.0, 12.024]], "sites_fractional": [["O", 0.2779, 0.8596, 0.6088], ["O", 0.9537, 0.6049, 0.4559], ["O", 0.0653, 0.4081, 0.4844], ["O", 0.1108, 0.2655, 0.3232], ["O", 0.5904, 0.7958, 0.5021], ["O", 0.3072, 0.1, 0.1695], ["Si", 0.6375, 0.1637, 0.0253], ["Si", 0.2936, 0.9819, 0.1054], ["Si", 0.4843, 0.0852, 0.6432], ["O", 0.1047, 0.1495, 0.1309], ["Si", 0.501, 0.6169, 0.8798], ["O", 0.7387, 0.199, 0.9382], ["O", 0.824, 0.1495, 0.1811], ["Si", 0.0944, 0.4622, 0.0455], ["Si", 0.1793, 0.045, 0.8946], ["O", 0.4106, 0.3683, 0.8012], ["Ba", 0.5125, 0.9262, 0.9381], ["Si", 0.2359, 0.0008, 0.4092], ["O", 0.8017, 0.0587, 0.7778], ["O", 0.342, 0.8254, 0.8117], ["Ba", 0.9893, 0.7144, 0.2796], ["Ba", 0.9324, 0.1264, 0.401], ["Si", 0.6289, 0.6946, 0.4089], ["O", 0.7354, 0.2711, 0.337], ["O", 0.0752, 0.3527, 0.9679], ["O", 0.367, 0.6354, 0.9057], ["Si", 0.1614, 0.3592, 0.4052], ["O", 0.3374, 0.9374, 0.355], ["O", 0.5047, 0.5684, 0.751], ["O", 0.6322, 0.3849, 0.7408], ["Ba", 0.24, 0.4316, 0.687], ["O", 0.4317, 0.2158, 0.3932], ["O", 0.404, 0.4699, 0.1984], ["O", 0.0652, 0.3297, 0.7531], ["Si", 0.772, 0.8887, 0.3305], ["O", 0.29, 0.0218, 0.9696], ["Ba", 0.5013, 0.0671, 0.2714], ["O", 0.1692, 0.9363, 0.1368], ["O", 0.9461, 0.1941, 0.8803], ["Ba", 0.681, 0.3769, 0.5179], ["O", 0.8478, 0.0154, 0.9853], ["O", 0.6719, 0.0438, 0.0802], ["O", 0.5392, 0.4916, 0.9309], ["Si", 0.9835, 0.5052, 0.5372], ["Si", 0.7305, 0.0773, 0.663], ["Ba", 0.336, 0.7286, 0.2853], ["Ba", 0.5974, 0.5276, 0.1578], ["O", 0.1024, 0.5769, 0.9756], ["O", 0.0652, 0.5571, 0.6386], ["O", 0.5148, 0.0096, 0.533], ["Si", 0.1738, 0.8109, 0.5316], ["O", 0.2136, 0.4429, 0.1025], ["Si", 0.3023, 0.9206, 0.7229], ["Si", 0.864, 0.4889, 0.1058], ["O", 0.6019, 0.1077, 0.7048], ["O", 0.1992, 0.7694, 0.9632], ["O", 0.8852, 0.9151, 0.3919], ["O", 0.1366, 0.9243, 0.4645], ["O", 0.7687, 0.915, 0.198], ["O", 0.195, 0.9845, 0.7755], ["O", 0.8129, 0.5971, 0.1639], ["O", 0.5783, 0.7148, 0.9228], ["Si", 0.2716, 0.7201, 0.8635], ["Ba", 0.3576, 0.2796, 0.993], ["O", 0.4089, 0.0055, 0.7239], ["O", 0.7845, 0.1622, 0.5794], ["O", 0.8461, 0.4991, 0.9737], ["O", 0.0732, 0.7793, 0.62], ["O", 0.2751, 0.0908, 0.5047], ["Si", 0.0638, 0.2642, 0.8659], ["O", 0.6683, 0.9627, 0.3876], ["Ba", 0.8399, 0.3961, 0.7944], ["Si", 0.5249, 0.4363, 0.7971], ["O", 0.7414, 0.7588, 0.3547], ["O", 0.2212, 0.4567, 0.3318], ["Si", 0.8157, 0.0226, 0.1222], ["O", 0.1895, 0.6657, 0.7695], ["O", 0.6343, 0.2506, 0.1323], ["O", 0.6733, 0.5945, 0.4824], ["O", 0.5427, 0.6707, 0.3126], ["Si", 0.0674, 0.0204, 0.1004], ["O", 0.07, 0.01, 0.9633], ["O", 0.2819, 0.2839, 0.2135], ["Si", 0.1164, 0.6978, 0.0466], ["O", 0.712, 0.9491, 0.6072], ["Si", 0.8374, 0.1143, 0.8952], ["O", 0.2058, 0.7136, 0.4515], ["O", 0.1649, 0.0767, 0.3226], ["O", 0.9966, 0.4716, 0.1376], ["O", 0.5185, 0.1504, 0.9716], ["O", 0.9978, 0.7554, 0.0587], ["Si", 0.6186, 0.9266, 0.5096], ["Si", 0.7516, 0.2638, 0.2072], ["Si", 0.348, 0.2046, 0.4922], ["Ba", 0.8295, 0.7245, 0.5774], ["O", 0.4204, 0.1992, 0.611], ["Ba", 0.832, 0.7171, 0.9551], ["O", 0.3996, 0.9047, 0.1171], ["O", 0.8733, 0.4541, 0.5922], ["O", 0.9521, 0.9917, 0.1583], ["O", 0.1705, 0.6752, 0.1653], ["O", 0.2556, 0.3088, 0.4952], ["Si", 0.0652, 0.6748, 0.7082], ["Si", 0.2846, 0.4205, 0.2164], ["O", 0.95, 0.6881, 0.7717], ["Si", 0.1944, 0.1776, 0.2328], ["O", 0.8026, 0.3761, 0.1536], ["O", 0.172, 0.1798, 0.8759]]}, "structure_after_r2scan": {"lattice_angstrom": [[11.917, -0.354, 0.128], [-0.354, 11.488, 0.06], [0.128, 0.06, 12.385]], "sites_fractional": [["O", 0.2794, 0.8773, 0.618], ["O", 0.9731, 0.6161, 0.45], ["O", 0.0795, 0.4123, 0.4775], ["O", 0.119, 0.2588, 0.3265], ["O", 0.5718, 0.7839, 0.5059], ["O", 0.3086, 0.0929, 0.1727], ["Si", 0.6394, 0.1722, 0.0184], ["Si", 0.2889, 0.9729, 0.107], ["Si", 0.4816, 0.0934, 0.6467], ["O", 0.1057, 0.1465, 0.1407], ["Si", 0.5003, 0.6144, 0.8898], ["O", 0.7465, 0.2059, 0.9337], ["O", 0.8287, 0.1651, 0.1607], ["Si", 0.0832, 0.4483, 0.0471], ["Si", 0.1788, 0.0447, 0.9041], ["O", 0.4215, 0.3816, 0.7689], ["Ba", 0.5051, 0.9283, 0.9433], ["Si", 0.2458, 0.9883, 0.4039], ["O", 0.7832, 0.0452, 0.783], ["O", 0.3449, 0.8196, 0.8094], ["Ba", 0.9785, 0.7387, 0.2671], ["Ba", 0.9224, 0.1486, 0.4058], ["Si", 0.6151, 0.6836, 0.4171], ["O", 0.7271, 0.2435, 0.3301], ["O", 0.0463, 0.3449, 0.9649], ["O", 0.361, 0.6164, 0.8944], ["Si", 0.1746, 0.362, 0.3992], ["O", 0.3535, 0.9342, 0.3531], ["O", 0.5339, 0.5949, 0.7619], ["O", 0.6531, 0.4045, 0.7334], ["Ba", 0.2585, 0.4628, 0.659], ["O", 0.4565, 0.2243, 0.3992], ["O", 0.3934, 0.4863, 0.1603], ["O", 0.0899, 0.343, 0.756], ["Si", 0.758, 0.8983, 0.3379], ["O", 0.2875, 0.0211, 0.9766], ["Ba", 0.5102, 0.073, 0.266], ["O", 0.1583, 0.9265, 0.1377], ["O", 0.9501, 0.1819, 0.8534], ["Ba", 0.6711, 0.3563, 0.517], ["O", 0.8409, 0.0117, 0.9835], ["O", 0.6656, 0.0457, 0.0731], ["O", 0.5345, 0.4793, 0.9236], ["Si", 0.9898, 0.505, 0.5253], ["Si", 0.7286, 0.0741, 0.6656], ["Ba", 0.3243, 0.7102, 0.3063], ["Ba", 0.5957, 0.5558, 0.1486], ["O", 0.1149, 0.5684, 0.9821], ["O", 0.0541, 0.549, 0.6394], ["O", 0.5012, 0.0019, 0.5484], ["Si", 0.1913, 0.7926, 0.5488], ["O", 0.1931, 0.4077, 0.1059], ["Si", 0.3009, 0.925, 0.7349], ["Si", 0.8562, 0.5039, 0.1064], ["O", 0.6045, 0.1251, 0.6949], ["O", 0.2153, 0.7668, 0.9703], ["O", 0.8767, 0.926, 0.3902], ["O", 0.1587, 0.8812, 0.4508], ["O", 0.7463, 0.9332, 0.2111], ["O", 0.1904, 0.9767, 0.791], ["O", 0.8175, 0.6246, 0.1556], ["O", 0.5675, 0.7108, 0.9578], ["Si", 0.2694, 0.71, 0.866], ["Ba", 0.3697, 0.3051, 0.9715], ["O", 0.4051, 0.0233, 0.7399], ["O", 0.7988, 0.1585, 0.5855], ["O", 0.8315, 0.5039, 0.9797], ["O", 0.0768, 0.7768, 0.6275], ["O", 0.278, 0.0894, 0.4933], ["Si", 0.0682, 0.2649, 0.8595], ["O", 0.6575, 0.9672, 0.4018], ["Ba", 0.8643, 0.4216, 0.7857], ["Si", 0.5412, 0.449, 0.7839], ["O", 0.7268, 0.7595, 0.3588], ["O", 0.2315, 0.4655, 0.3195], ["Si", 0.8067, 0.0278, 0.1184], ["O", 0.1773, 0.66, 0.7789], ["O", 0.6348, 0.2563, 0.1255], ["O", 0.6667, 0.5839, 0.4867], ["O", 0.5283, 0.6514, 0.3256], ["Si", 0.0613, 0.0153, 0.1032], ["O", 0.0649, 0.0085, 0.9708], ["O", 0.2975, 0.2808, 0.2257], ["Si", 0.124, 0.6934, 0.0519], ["O", 0.6975, 0.9419, 0.613], ["Si", 0.8337, 0.1106, 0.8896], ["O", 0.2439, 0.6761, 0.5135], ["O", 0.1675, 0.059, 0.3231], ["O", 0.9852, 0.472, 0.1341], ["O", 0.5212, 0.1615, 0.9636], ["O", 0.0065, 0.7517, 0.0514], ["Si", 0.603, 0.921, 0.5184], ["Si", 0.7471, 0.2673, 0.2048], ["Si", 0.3591, 0.2089, 0.4862], ["Ba", 0.8309, 0.7212, 0.5655], ["O", 0.4207, 0.2069, 0.6057], ["Ba", 0.8365, 0.7367, 0.9526], ["O", 0.3915, 0.8932, 0.117], ["O", 0.8738, 0.4408, 0.5662], ["O", 0.9382, 0.9817, 0.1523], ["O", 0.1667, 0.6724, 0.1709], ["O", 0.2714, 0.3177, 0.4827], ["Si", 0.058, 0.667, 0.7123], ["Si", 0.2828, 0.4188, 0.2038], ["O", 0.9394, 0.6724, 0.773], ["Si", 0.2009, 0.1683, 0.2364], ["O", 0.7857, 0.4017, 0.179], ["O", 0.1766, 0.1848, 0.8815]]}, "run_times": ["r²SCAN and HSE06 on the channel's crystal in our DFT code (4 atoms): 11 s on 16 vCPUs (Intel Xeon).", "melt, quench and vibrations of the glass with PET-MAD, 6 runs (108 atoms): 2,152 to 2,339 s each on 4 vCPUs (AMD EPYC).", "r²SCAN relaxation of the glass in our DFT code, 6 runs (108 atoms): 234 to 599 s each on 16 vCPUs (AMD EPYC).", "levels of the glass in our DFT code, once with HSE06 and twice with dielectric-dependent PBE0, 6 runs (108 atoms): 282 to 669 s each on 16 vCPUs (AMD EPYC, Intel Xeon).", "melt and quench of the insulator on the channel with PET-MAD, 10 runs (293 atoms): 601 to 5,399 s each on 16 vCPUs (AMD EPYC, Intel Xeon).", "r²SCAN relaxation of the stack in our DFT code, 10 runs (383 atoms): 411 to 1,844 s each on 16 vCPUs (AMD EPYC, Intel Xeon)."]}